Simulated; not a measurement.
{"what": "The least recoil energy that knocks H off a surface, as in sputtering and in the ion step of plasma atomic layer etching", "surface": "GaN(10-10), with one F on each top Ga and one H on each top N", "kick": "It's given to the H atom, along the outward normal.", "series": "Other records change the material, its ending, the modifier, its coverage, the kicked atoms or the angle.", "method": "Born–Oppenheimer molecular dynamics in plane-wave PAW DFT, with r²SCAN in VASP, a cutoff of 400 eV and no dipole correction. It has Γ alone, Gaussian smearing of 0.08 eV, whose free energy it follows, and the PAW files F, Ga_d, H and N.", "search": "The kicked atoms are given one common velocity, and the rest start still, at 0 K. Velocity Verlet moves them on VASP's forces, with no thermostat and a time step that keeps each move under about 0.1 Å. As bonds stretch, the electrons are solved again from spin-polarised starts, and a lower state is taken. A trial near the threshold then goes back to about where that state became the lower. The energy that it still gains is added to the outward motion of the kicked atoms and their ligands. A trial ends once the leading atom has turned back, or has come clear, with whatever it carries, by 2.5 Å more than the covalent radii's sum and at least 4 Å, or by 0.8 Å less once it's over the whole slab and pulled by under 0.2 eV/Å. One that does neither in 1.6 ps or 700 steps, or that nears the slab's next image, counts as not leaving. One that is clear counts as leaving if it has energy to spare. That is its kinetic energy along the normal, less the binding that remains and the numerical drift of the total energy, of which a hot molecule, or one with atoms that weren't kicked, is charged only its rise's share. The binding comes from the slab and the fragment calculated apart, each neutral and as it stands. Kicks are tried until one that takes it off and one that doesn't lie within 6%. That assumes that a stronger kick never does less, which can fail where the atom runs into others or can take them with it. Where that seemed likely, a weaker kick was tried too.", "limits": "This is one site and one direction, and counts only the first flight. What leaves is taken to be neutral, and the electrons stay in their lowest state that was found. Their total spin is free to change, which a real flight may be too quick for, and would then cost more. There are no vibrations, which would spread the threshold, and no spin–orbit coupling, which would lower it for a heavy open-shell atom. It isn't the ion energy at which sputtering begins, since an ion passes on only part of its energy, and that has to be turned outwards.", "check_against_measurements": "Three thresholds in r²SCAN were checked against electron-beam damage. A threshold's largest part is the energy to free an atom, which was checked by 24 elements' cohesive energies, without zero-point or spin–orbit terms. In r²SCAN those are a mean of 0.36 eV (6%) off, and the differences between elements 0.51 eV (25%), of which 94% have the right sign. The three thresholds meet the marks that were set beforehand, and those differences miss theirs, of 20%. Neither check has a surface of this sort, so it's unchecked.", "slab": "Ga₄₈F₁₂H₁₂N₄₈, over 99 Å². The slab was cut from the bulk crystal, with 4 bilayers and the same ending on its back. That and the lowest 2 bilayers are held. The best arrangements from annealing with the learned potential PET-MAD-S were at most 0.01 eV lower in DFT. Its lattice is r²SCAN+rVV10's, from our DFT code. Its free atoms were relaxed in r²SCAN in VASP, to a largest force of 0.03 eV/Å.", "threshold_in_r²SCAN": {"eV": 5.33, "between_eV": [5.184, 5.469], "found": "as the middle of those two kicks, to within 2.7%", "the_H_leaves_just_above_it_as": "H", "ratio_to_the_frozen_removal_energy": 1.04}, "the_kicked_atoms": {"about": "In r²SCAN, before the kick. Bonds are judged by distance, up to 1.25 times the covalent radii's sum, but none is counted between a compound's cations, and only one for an H on a non-metal. Bader's charges scatter by about 0.1 e between like atoms.", "kicked_mass_Da": 1.0, "depth_of_the_H_under_the_highest_atom_Å": 0.65, "bonds_to_the_rest_Å": {"H–N": [1.03]}, "Bader_charges_e": {"the_kicked_H": 0.5, "mean_of_the_atoms_that_hold_it": {"N": -1.52}}, "the_slab's_gap_on_these_k_points_eV": 2.91}, "frozen_removal_energy": {"about": "The energy to take the kicked atoms far away with every atom frozen, theirs and the slab's, as single points on the r²SCAN structure. The slab and the free atoms are each neutral, and each the lowest that a few starting spins led to. The other methods start from r²SCAN's electronic states, and only rVV10 has long-range dispersion. Nothing relaxes, so it's more than a desorption energy.", "eV": {"r²SCAN": 5.14, "r²SCAN+rVV10": 5.18, "PBEsol": 5.35, "RPBE": 4.93, "HSE06": 5.25}, "the_methods": "agree that it costs energy", "spread_eV": 0.42, "spread_%_of_r²SCAN's": 8.1, "moments_in_r²SCAN_μB": {"free H": 1, "the slab that is left": 1.0}}, "trials_in_r²SCAN": [{"kick_eV": 5.184, "outcome": "the H turned back", "after_fs": 36, "steps_calculated": 38, "highest_rise_Å": 2.04, "gained_by_changes_of_spin_state_eV": 0.02, "drift_of_the_total_energy_%_of_the_kick": 0.5}, {"kick_eV": 5.469, "outcome": "H leaves", "after_fs": 23, "steps_calculated": 33, "highest_rise_Å": 2.67, "kinetic_energy_along_the_normal_eV": 0.21, "binding_that_remains_eV": 0.05, "spare_eV": 0.13, "gained_by_changes_of_spin_state_eV": 0.03, "drift_of_the_total_energy_%_of_the_kick": 0.6}, {"kick_eV": 7.503, "outcome": "H leaves", "after_fs": 12, "steps_calculated": 35, "highest_rise_Å": 3.03, "kinetic_energy_along_the_normal_eV": 2.32, "binding_that_remains_eV": 0.02, "spare_eV": 2.25, "gained_by_changes_of_spin_state_eV": 0.04, "drift_of_the_total_energy_%_of_the_kick": 0.6}], "the_slowest_flight_that_left": {"about": "In r²SCAN, after the kick of 5.469 eV. The rise, the kinetic energy and the pull are along the normal, for the centre of mass of the kicked atoms with any ligands that hung on them, less any that have broken away. Their moment is that within the PAW spheres, which hold only part of it.", "columns": ["fs", "rise_Å", "kinetic_energy_eV", "the_cell's_potential_energy_eV", "pull_back_eV_per_Å", "moment_μB"], "rows": [[1.79, 0.53, 3.43, 2.05, 4.85, 0.0], [4.33, 1.05, 1.35, 4.06, 2.53, 0.22], [8.36, 1.56, 0.57, 4.85, 0.83, 0.32], [14.17, 2.07, 0.31, 5.14, 0.28, 0.36], [21.49, 2.58, 0.22, 5.19, 0.1, 0.37]], "hardest_pull_eV_per_Å": 4.96, "at_a_rise_of_Å": 0.44, "as_H_comes_clear": {"angle_from_the_normal_deg": 18, "kinetic_energy_of_its_sideways_motion_eV": 0.02, "kinetic_energy_of_the_slab_eV": 0.1, "largest_move_of_an_atom_of_the_slab_Å": 0.07}}, "least_energy_of_a_particle_that_could_give_the_kick": {"about": "By the kinematics of one elastic head-on collision, from the r²SCAN threshold. They hold only for one direct hit from behind the atom, as by an electron that has crossed a thin foil, and aren't thresholds for a plasma's ions.", "an_ion_eV": {"He": 8.29, "Ne": 29.4, "Ar": 55.5, "Kr": 113.0, "Xe": 176.0}, "an_electron_keV": 2.44}, "tests_of_the_method": {"The frozen removal energy in r²SCAN on a shifted 2×2 mesh": {"eV": 5.14, "difference_eV": 0.0, "difference_%": 0.0}}, "structure": {"about": "In Å, with atoms counted from 0.", "cell": [[10.845, 0.0, 0.0], [-4.937, 9.095, 0.0], [0.0, 0.0, 26.3]], "symbols": ["Ga", "Ga", "Ga", "Ga", "Ga", "Ga", "N", "N", "N", "N", "N", "N", "Ga", "Ga", "Ga", "Ga", "Ga", "Ga", "N", "N", "N", "N", "N", "N", "Ga", "Ga", "Ga", "Ga", "Ga", "Ga", "N", "N", "N", "N", "N", "N", "Ga", "Ga", "Ga", "Ga", "Ga", "Ga", "N", "N", "N", "N", "N", "N", "Ga", "Ga", "Ga", "Ga", "Ga", "Ga", "N", "N", "N", "N", "N", "N", "Ga", "Ga", "Ga", "Ga", "Ga", "Ga", "N", "N", "N", "N", "N", "N", "Ga", "Ga", "Ga", "Ga", "Ga", "Ga", "N", "N", "N", "N", "N", "N", "Ga", "Ga", "Ga", "Ga", "Ga", "Ga", "N", "N", "N", "N", "N", "N", "F", "F", "F", "F", "F", "F", "H", "H", "H", "H", "H", "H", "F", "F", "F", "F", "F", "F", "H", "H", "H", "H", "H", "H"], "positions": [[4.201, 2.25, 3.594], [1.732, 6.798, 3.594], [6.993, 3.766, 3.594], [4.524, 8.314, 3.594], [-1.06, 5.282, 3.594], [1.409, 0.734, 3.594], [3.276, 3.954, 3.599], [0.807, 8.502, 3.599], [6.068, 5.47, 3.599], [8.537, 0.923, 3.599], [-1.985, 6.986, 3.599], [0.484, 2.439, 3.599], [4.343, 5.319, 4.478], [6.811, 0.772, 4.478], [-3.71, 6.835, 4.478], [-1.242, 2.288, 4.478], [-0.918, 8.351, 4.478], [1.55, 3.803, 4.478], [3.421, 7.016, 4.52], [5.89, 2.469, 4.52], [-4.632, 8.532, 4.52], [-2.163, 3.984, 4.52], [3.098, 0.953, 4.52], [0.629, 5.5, 4.52], [5.585, 3.032, 6.345], [3.116, 7.579, 6.344], [-2.469, 4.547, 6.345], [0.0, 0.0, 6.344], [0.324, 6.063, 6.344], [2.792, 1.516, 6.345], [4.654, 4.746, 6.312], [7.122, 0.198, 6.312], [-3.399, 6.262, 6.312], [-0.931, 1.714, 6.311], [-0.607, 7.778, 6.311], [1.862, 3.23, 6.311], [5.746, 6.063, 7.238], [8.214, 1.516, 7.238], [-2.307, 7.579, 7.237], [0.162, 3.032, 7.237], [5.423, 0.0, 7.237], [2.954, 4.548, 7.237], [4.816, 7.777, 7.264], [7.284, 3.23, 7.265], [1.7, 0.198, 7.264], [-0.769, 4.745, 7.264], [4.492, 1.714, 7.264], [2.023, 6.261, 7.264], [6.981, 3.789, 9.108], [4.512, 8.336, 9.107], [-1.072, 5.304, 9.107], [1.396, 0.757, 9.107], [1.72, 6.82, 9.107], [4.189, 2.273, 9.107], [6.05, 5.504, 9.079], [8.519, 0.956, 9.079], [-2.003, 7.02, 9.078], [0.466, 2.472, 9.078], [0.789, 8.535, 9.078], [3.258, 3.988, 9.078], [-3.701, 6.817, 10.007], [-1.232, 2.269, 10.007], [-0.908, 8.332, 10.007], [1.56, 3.785, 10.007], [6.821, 0.753, 10.007], [4.352, 5.301, 10.007], [-4.633, 8.534, 10.038], [-2.164, 3.986, 10.039], [3.097, 0.955, 10.038], [0.628, 5.502, 10.038], [5.889, 2.47, 10.039], [3.42, 7.018, 10.038], [-2.475, 4.558, 11.874], [-0.006, 0.01, 11.874], [0.317, 6.074, 11.874], [2.786, 1.526, 11.874], [3.11, 7.589, 11.874], [5.578, 3.042, 11.874], [-3.397, 6.258, 11.836], [-0.929, 1.71, 11.836], [-0.605, 7.774, 11.836], [1.864, 3.226, 11.836], [7.124, 0.195, 11.836], [4.656, 4.742, 11.836], [-2.296, 7.557, 12.763], [0.173, 3.01, 12.763], [0.497, 9.073, 12.763], [2.965, 4.526, 12.763], [8.226, 1.494, 12.763], [5.757, 6.041, 12.763], [1.717, 0.167, 12.761], [-0.752, 4.714, 12.762], [4.509, 1.683, 12.762], [2.04, 6.23, 12.762], [7.301, 3.198, 12.761], [4.832, 7.746, 12.762], [-1.916, 6.868, 14.362], [0.552, 2.319, 14.362], [0.876, 8.384, 14.362], [3.344, 3.835, 14.362], [8.605, 0.804, 14.362], [6.137, 5.352, 14.362], [1.527, 0.517, 13.711], [-0.942, 5.064, 13.712], [4.319, 2.032, 13.711], [1.85, 6.58, 13.711], [7.111, 3.548, 13.711], [4.643, 8.096, 13.711], [4.566, 1.578, 2.001], [2.098, 6.124, 2.0], [7.358, 3.093, 2.001], [4.89, 7.641, 2.0], [-0.695, 4.609, 2.0], [1.775, 0.061, 2.0], [3.095, 4.287, 2.646], [0.626, 8.835, 2.646], [5.887, 5.803, 2.646], [8.356, 1.256, 2.646], [-2.166, 7.319, 2.646], [0.303, 2.772, 2.646]], "held_atoms": [0, 1, 2, 3, 4, 5, 6, 7, 8, 9, 10, 11, 12, 13, 14, 15, 16, 17, 18, 19, 20, 21, 22, 23, 24, 25, 26, 27, 28, 29, 30, 31, 32, 33, 34, 35, 36, 37, 38, 39, 40, 41, 42, 43, 44, 45, 46, 47, 108, 109, 110, 111, 112, 113, 114, 115, 116, 117, 118, 119], "kicked_atoms": [102], "direction_of_the_kick": [0, 0, 1], "moves_of_over_0.2_Å_by_the_end_of_the_trial_at_5.469_eV": {"H 102": [0.21, -0.4, 2.67]}}, "run_times": ["r²SCAN relaxation in VASP (120 atoms): 674 s on 32 vCPUs (AMD EPYC).", "single point in VASP (r²SCAN), 6 runs (119 to 120 atoms): 191 to 688 s each on 32 vCPUs (AMD EPYC, Intel Xeon).", "single points of a free atom or molecule in VASP, in several spin states (r²SCAN) (1 atoms): 19 s on 16 vCPUs (Intel Xeon).", "a leg of a r²SCAN trajectory in VASP, 3 runs (120 atoms): 3,192 to 4,699 s each on 32 vCPUs (AMD EPYC).", "single points in VASP (r²SCAN, r²SCAN+rVV10, PBEsol, RPBE), 2 runs (119 to 120 atoms): 328 to 506 s each on 32 vCPUs (AMD EPYC, Intel Xeon).", "single points of a free atom or molecule in VASP, in several spin states (r²SCAN, r²SCAN+rVV10, PBEsol, RPBE) (1 atoms): 44 s on 16 vCPUs (Intel Xeon).", "r²SCAN single point in VASP, with Bader's charges by critic2 (120 atoms): 165 s on 32 vCPUs (AMD EPYC).", "single points in VASP (r²SCAN, HSE06), 2 runs (119 to 120 atoms): 1,279 to 2,998 s each on 32 vCPUs (AMD EPYC).", "single points of a free atom or molecule in VASP, in several spin states (r²SCAN, HSE06) (1 atoms): 64 s on 16 vCPUs (AMD EPYC)."]}